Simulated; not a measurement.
{"formula": "Ti3NbIn2", "space_group": "Cmmm", "property": "orbital make-up of the electronic states", "method": {"name": "r²SCAN, with Löwdin's projections of the states", "program": "our DFT code", "known_error": "In our tests on 61 crystals, our DFT code and VASP agreed within 0.05 eV on a centre and 1 point on a share nine times in ten, but another choice of orbitals often changes a share by 10 to 60% of itself, and typically moves a centre by 0.1 eV, or by 0.3 for an early metal's d and 0.7 for a metal's p."}, "notes": ["Our DFT code projects the states on free atoms' orbitals, made orthogonal by Löwdin's method, and our own script averages over energy, so counts and shares are approximate.", "A shell's centre is the mean energy of the middle 80% of its filled states, over all its element's atoms, and its marks are the means around their 10% and 90% points. Its count includes its share of the bonds, so a formally empty shell has one too.", "Energies are from the Fermi level, and states are counted down to −17 eV. A shell may have gaps between its marks, so its centre is a mean and needn't be a level. Weight in a distant band can pull a mark far out, and the centre too.", "Densities of states are of both spins, and are converged to about 5%, except beside narrow peaks and in dips. Those at the Fermi level are averaged over about 0.1 eV, so beside a steep edge they take in its tail.", "The rest of the states lies in shells that aren't named, such as most elements' outer s, or in no orbital, as between the atoms. Most metals' empty p shells aren't projected on, so their neighbours' counts and shares take in part of that weight.", "These states are calculated without spin–orbit coupling, which would split In 5p."], "values": {"filled_shells": {"Ti 3d": {"electrons_per_atom": 2.9, "centre_eV": -1.26, "lower_mark_eV": -3.5, "upper_mark_eV": -0.2}, "Nb 4d": {"electrons_per_atom": 4.5, "centre_eV": -1.37, "lower_mark_eV": -3.0, "upper_mark_eV": -0.4}, "In 5s": {"electrons_per_atom": 1.1, "centre_eV": -6.15, "lower_mark_eV": -8.2, "upper_mark_eV": -3.0}, "In 5p": {"electrons_per_atom": 2.5, "centre_eV": -2.67, "lower_mark_eV": -6.0, "upper_mark_eV": -0.8}}, "states_at_the_fermi_level_per_eV_per_atom": 0.56, "mean_states_per_eV_per_atom_in_ranges_from_the_fermi_level": {"−1.5 to 0 eV": 1.13, "−0.3 to 0 eV": 0.87, "0 to 0.3 eV": 0.55, "0 to 1.5 eV": 1.07}, "shares_at_the_fermi_level_percent": {"Ti 3d": 75, "Nb 4d": 12, "In 5p": 7, "the rest": 6}, "states_at_the_fermi_level_per_eV_per_atom_of_its_element": {"Ti 3d": 0.84, "Nb 4d": 0.41, "In 5s": 0.008, "In 5p": 0.12}}, "structure": {"cell": {"a": 4.775, "b": 14.193, "c": 6.52}, "sites": [["Ti", "4k", 0, 0, 0.2409], ["Ti", "8n", 0, 0.3261, 0.2298], ["Nb", "4i", 0, 0.1626, 0], ["In", "2b", 0.5, 0, 0], ["In", "2c", 0.5, 0, 0.5], ["In", "4j", 0, 0.164, 0.5]], "relaxed_in": "r²SCAN", "starting_structure": "a calculated one from the Alexandria database"}, "ground_state": {"method": "r²SCAN", "program": "our DFT code", "energy_above_hull_meV_per_atom": 0, "magnetic_order": "none"}, "notes_on_the_results": {"notes": ["Within 1.5 eV of the Fermi level the density of states, per eV and atom and averaged over about 0.1 eV, is highest (1.69) at +1.20 eV. Within 1.5 eV of the Fermi level it is lowest (0.53) at +0.25 eV."]}, "run_times": {"this_property": ["Our DFT code, r²SCAN single point with density of states (12 atoms, 384 k-points, 2,250-point k-mesh for the density of states): 49 s on 16 vCPUs (AMD EPYC)."]}}